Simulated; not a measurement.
{"formula": "TiNiGe", "space_group": "Pnma", "property": "phonon spectrum", "method": {"name": "harmonic phonons by finite displacements in r²SCAN", "program": "The DFT code for the forces and phonopy 4.13 for the interpolation, with our own scripts for the force constants and sums", "known_error": "In our tests on crystals that r²SCAN makes metals without moments, the entropy at 298 K was typically 2% from the measured one and at worst 13% too low (13 crystals), the highest optical frequency at Γ, without any longitudinal shift, typically 4% and at worst 14% (14), and the zone's boundary wasn't tested."}, "notes": ["The force constants are from frozen waves at 9 distinct wavevectors, on a superlattice that is at least 14 Å across.", "The electrons are smeared by 0.15 eV, which weakens any anomaly that comes from the Fermi surface.", "The sums over the modes are given whether or not the crystal survives to each temperature, and leave out anharmonicity, thermal expansion and the electrons' part.", "The k-points can move a metal's low modes far: in our tests a denser mesh raised one by half in one metal, and made a large imaginary one real in another.", "An instability that the Fermi surface causes between the calculated wavevectors could be missed, as could a weak one to a uniform strain.", "The Debye temperature is that of a Debye spectrum with the same mean frequency, and can lie far from the usual one, which rests on the sound waves.", "The dispersion's lines are in the reciprocal axes of the conventional cell, and run from Γ up to the wave that doubles the primitive cell. A point with * is interpolated, which is least sure for the lowest branches, and can make a real mode imaginary.", "Wavevectors q are in the reciprocal axes of the conventional cell.", "The remaining notes are on the crystal's structure and ground state.", "A real form can lie above another if it is made at high pressure or temperature. DFT can also misrank two forms, as r²SCAN puts rutile above anatase, and hcp Co above bcc."], "caution": "Some of these results are doubtful; see the notes after them.", "values": {"has_imaginary_modes": false, "highest_frequency_cm-1": 319, "optical_frequencies_at_gamma_cm-1": [110, 114, 125, 139, 139, 152, 153, 162, 192, 203, 210, 210, 212, 213, 217, 219, 225, 228, 229, 245, 256, 257, 267, 269, 273, 284, 288, 288, 296, 298, 300, 301, 313], "frequencies_at_zone_boundary_cm-1": {"q = (0, 0, 1/2)": [75, 75, 82, 82, 134, 134, 143, 143, 145, 145, 163, 163, 200, 200, 208, 208, 213, 213, 225, 225, 225, 225, 261, 261, 266, 266, 275, 275, 277, 277, 289, 289, 303, 303, 309, 309], "q = (1/2, 0, 0)": [85, 85, 97, 97, 120, 120, 123, 123, 148, 148, 178, 178, 204, 204, 210, 210, 214, 214, 223, 223, 223, 223, 250, 250, 265, 265, 282, 282, 286, 286, 291, 291, 297, 297, 299, 299], "q = (1/2, 0, 1/2)": [99, 99, 104, 104, 118, 118, 123, 123, 166, 166, 182, 182, 195, 195, 205, 205, 211, 211, 219, 219, 228, 228, 242, 242, 264, 264, 286, 286, 292, 292, 293, 293, 293, 293, 297, 297], "q = (0, 1/2, 1/2)": [105, 105, 120, 120, 121, 121, 143, 143, 169, 169, 179, 179, 200, 200, 204, 204, 210, 210, 213, 213, 238, 238, 245, 245, 259, 259, 261, 261, 289, 289, 298, 298, 302, 302, 318, 318], "q = (0, 1/2, 0)": [110, 110, 112, 112, 123, 123, 145, 145, 165, 165, 176, 176, 196, 196, 198, 198, 217, 217, 227, 227, 231, 231, 242, 242, 256, 256, 272, 272, 282, 282, 300, 300, 300, 300, 319, 319], "q = (1/2, 1/2, 1/2)": [111, 111, 111, 111, 140, 140, 140, 140, 169, 169, 169, 169, 199, 199, 199, 199, 216, 216, 216, 216, 229, 229, 229, 229, 270, 270, 270, 270, 292, 292, 292, 292, 309, 309, 309, 309], "q = (1/2, 1/2, 0)": [115, 115, 115, 115, 134, 134, 134, 134, 170, 170, 170, 170, 194, 194, 194, 194, 219, 219, 219, 219, 231, 231, 231, 231, 269, 269, 269, 269, 294, 294, 294, 294, 307, 307, 307, 307]}, "dispersion_cm-1": {"(ζ, 0, 0)": {"ζ = 0": [0, 0, 0, 110, 114, 125, 139, 139, 152, 153, 162, 192, 203, 210, 210, 212, 213, 217, 219, 225, 228, 229, 245, 256, 257, 267, 269, 273, 284, 288, 288, 296, 298, 300, 301, 313], "ζ = 1/4*": [46, 53, 78, 108, 114, 120, 128, 133, 141, 162, 172, 185, 206, 208, 208, 216, 216, 216, 219, 220, 224, 232, 240, 253, 256, 270, 276, 281, 286, 286, 288, 290, 298, 299, 300, 308], "ζ = 1/2": [85, 85, 97, 97, 120, 120, 123, 123, 148, 148, 178, 178, 204, 204, 210, 210, 214, 214, 223, 223, 223, 223, 250, 250, 265, 265, 282, 282, 286, 286, 291, 291, 297, 297, 299, 299]}, "(0, ζ, 0)": {"ζ = 0": [0, 0, 0, 110, 114, 125, 139, 139, 152, 153, 162, 192, 203, 210, 210, 212, 213, 217, 219, 225, 228, 229, 245, 256, 257, 267, 269, 273, 284, 288, 288, 296, 298, 300, 301, 313], "ζ = 1/4*": [76, 85, 113, 117, 128, 129, 135, 143, 145, 146, 158, 187, 194, 195, 203, 209, 216, 219, 226, 227, 228, 233, 235, 237, 269, 270, 273, 278, 282, 285, 291, 298, 299, 303, 311, 311], "ζ = 1/2": [110, 110, 112, 112, 123, 123, 145, 145, 165, 165, 176, 176, 196, 196, 198, 198, 217, 217, 227, 227, 231, 231, 242, 242, 256, 256, 272, 272, 282, 282, 300, 300, 300, 300, 319, 319]}, "(0, 0, ζ)": {"ζ = 0": [0, 0, 0, 110, 114, 125, 139, 139, 152, 153, 162, 192, 203, 210, 210, 212, 213, 217, 219, 225, 228, 229, 245, 256, 257, 267, 269, 273, 284, 288, 288, 296, 298, 300, 301, 313], "ζ = 1/4*": [40, 42, 75, 100, 113, 126, 134, 151, 152, 154, 157, 183, 202, 205, 209, 209, 212, 215, 222, 224, 227, 228, 250, 258, 266, 267, 270, 273, 280, 284, 287, 295, 300, 303, 303, 312], "ζ = 1/2": [75, 75, 82, 82, 134, 134, 143, 143, 145, 145, 163, 163, 200, 200, 208, 208, 213, 213, 225, 225, 225, 225, 261, 261, 266, 266, 275, 275, 277, 277, 289, 289, 303, 303, 309, 309]}}, "density_of_states": {"bin_width_cm-1": 20, "percent_of_modes": [0, 0, 0, 1, 3, 8, 8, 5, 7, 6, 14, 11, 5, 10, 13, 10]}, "mean_frequency_cm-1": 213, "mean_frequency_by_element_cm-1": {"Ti": 228, "Ni": 200, "Ge": 211}, "debye_temperature_of_the_mean_frequency_K": 408, "widest_gap_cm-1": 0, "zero_point_energy_meV_per_atom": 39.6, "vibrational_free_energy_meV_per_atom": {"50 K": 39, "100 K": 37, "200 K": 24, "298 K": 1, "600 K": -112, "1000 K": -321}, "vibrational_entropy_J_per_K_mol_atoms": {"50 K": 1.3, "100 K": 6.7, "200 K": 18.3, "298 K": 27.0, "600 K": 43.5, "1000 K": 56.1}, "isochoric_heat_capacity_J_per_K_mol_atoms": {"50 K": 3.8, "100 K": 12.4, "200 K": 20.4, "298 K": 22.7, "600 K": 24.4, "1000 K": 24.7}, "isochoric_specific_heat_at_298_K_J_per_g_K": 0.38, "mean_on_site_force_constant_N_per_m": {"Ti": 156, "Ni": 150, "Ge": 218}, "rms_displacement_along_one_axis_at_298_K_Å": {"Ti": 0.068, "Ni": 0.07, "Ge": 0.065}, "rms_displacement_along_one_axis_at_0_K_Å": {"Ti": 0.042, "Ni": 0.04, "Ge": 0.036}, "rms_displacement_by_axis_at_298_K_Å": {"Ti": {"a": 0.066, "b": 0.071, "c": 0.068}, "Ni": {"a": 0.071, "b": 0.071, "c": 0.067}, "Ge": {"a": 0.065, "b": 0.062, "c": 0.068}}}, "structure": {"cell": {"a": 6.231, "b": 3.723, "c": 7.092}, "sites": [["Ti", "4c", 0.0246, 0.25, 0.1874], ["Ni", "4c", 0.1374, 0.25, 0.56], ["Ge", "4c", 0.2575, 0.25, 0.8796]], "relaxed_in": "r²SCAN", "starting_structure": "a calculated one from the Materials Project"}, "ground_state": {"method": "r²SCAN", "program": "dft", "energy_above_hull_meV_per_atom": 48, "magnetic_order": "none"}, "notes_on_the_results": {"notes": ["The zone's boundary is listed only where a wave doubles the cell. The softest mode there has 43% of its kinetic energy on Ge, 34% on Ni and 24% on Ti, and moves the atoms mostly along b.", "The spectrum has no gap wider than 6 cm⁻¹.", "It's calculated as a metal, without LO–TO splitting, so if the real crystal has a gap, the top of each band of modes may be too low.", "The remaining notes are on the crystal's structure and ground state.", "The crystal lies 48 meV per atom above another structure of this formula, one built by analogy with a form of TiPtGe, in space group F-43m."]}, "run_times": {"this_property": ["r²SCAN single point (12 atoms, 512 k-points): 60 s on 4 vCPUs (Intel Xeon).", "r²SCAN single point, 68 runs: from 23 s (12 atoms, 512 k-points) to 13 min (48 atoms, 128 k-points) on 16 vCPUs, summing to 3.3 h.", "phonopy, phonon spectrum and thermal properties from given force constants (12 atoms): 2 s on 4 vCPUs (AMD EPYC).", "phonopy, phonon density of states from given force constants (12 atoms): 2 s on 4 vCPUs (AMD EPYC).", "phonopy, phonon dispersion from given force constants (12 atoms): 2 s on 4 vCPUs (AMD EPYC).", "Together these used 52 vCPU-hours."]}}